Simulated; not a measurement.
{"formula": "Mn2Co3IrAl2", "space_group": "P-4m2", "property": "magnetic moments under pressure", "method": {"name": "r²SCAN, from cells of slightly less and more volume with the shape and atoms relaxed, at 0 K", "program": "dft", "known_error": "In our tests of r²SCAN on three strongly magnetic metals, the net moment's fall with pressure was within 12% of the measured one in two of them, but three times too small in YFe₂, and in 29 crystals whose d ln m/d ln V was 1 or more, another meta-GGA found no magnetic order in half, and typically differed by a factor of two in the rest."}, "notes": ["The values leave out spin–orbit coupling.", "The remaining notes are on the crystal's structure and ground state.", "r²SCAN puts the magnetic metals Cr, Fe and Co too low in energy beside many of their compounds, so one that has been made can seem unstable, most of all where that element is among its competing phases.", "r²SCAN can give a metal moments that are too large, or that the real one lacks, and can choose the wrong order."], "values": {"log_moment_slope_with_log_volume": 0.78, "hydrostatic_bulk_modulus_GPa": 200}, "structure": {"cell": {"a": 4.081, "c": 5.773}, "sites": [["Mn", "2g", 0, 0.5, 0.238], ["Co", "1a", 0, 0, 0], ["Co", "1b", 0.5, 0.5, 0], ["Co", "1c", 0.5, 0.5, 0.5], ["Ir", "1d", 0, 0, 0.5], ["Al", "2g", 0, 0.5, 0.7585]], "relaxed_in": "r²SCAN", "starting_structure": "a calculated one from the Open Quantum Materials Database"}, "ground_state": {"method": "r²SCAN", "program": "dft", "energy_above_hull_meV_per_atom": 37, "magnetic_order": "ferromagnetic"}, "notes_on_the_results": {"notes": ["With 2% less and more volume (steps of 0.02 in ln V), and the shape and atoms relaxed, in the same magnetic order, the pressure changes by +4.22 and −3.77 GPa, which is a bulk modulus of 200 GPa. Each 1% of volume changes a by 0.34% and c by 0.32%.", "The integral of the spin density's size, which is 1.29 μB per atom, changes by −1.45% when squeezed and by +1.67% when stretched, so d ln m/d ln V is 0.78. The net moment changes by −0.077 and +0.103 μB per formula unit."]}, "run_times": {"this_property": ["r²SCAN relaxation in a fixed cell, 5 runs (8 atoms, 864 k-points, spin-polarised): from 17 s (2 steps) to 24 s (4 steps) on 16 vCPUs, summing to 1.7 min."]}}